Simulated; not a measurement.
{"formula": "Pd14SnSb", "space_group": "P4/mmm", "property": "electric field gradients and quadrupole couplings", "method": {"name": "r²SCAN", "program": "our DFT code", "known_error": "In our tests on 74 crystals, 83 quadrupole couplings of various elements lay typically 10% from the measured ones, and within 25% four times in five, though small ones can be far off."}, "notes": ["The gradients are for atoms at rest. Vzz is the tensor's principal value of largest size. A coupling is the size of eQVzz/h, for the isotope's tabulated quadrupole moment Q (Stone, IAEA, INDC(NDS)-0833, 2021). A site's number counts its element's sites in the structure's order.", "Spin–orbit coupling is left out, which can move the gradients at and beside Sn and Sb. In our tests it moved some heavy elements' by next to nothing, and Bi's in Bi₂Se₃ by over half."], "caution": "Some of these results are doubtful; see the notes after them.", "structure": {"cell": {"a": 5.705, "c": 7.611}, "sites": [["Pd", "1a", 0, 0, 0], ["Pd", "1c", 0.5, 0.5, 0], ["Pd", "2e", 0, 0.5, 0.5], ["Pd", "2f", 0, 0.5, 0], ["Pd", "8r", 0.2503, 0.2503, 0.2501], ["Sn", "1b", 0, 0, 0.5], ["Sb", "1d", 0.5, 0.5, 0.5]], "relaxed_in": "r²SCAN", "starting_structure": "a calculated one from the Alexandria database"}, "values": {"sites": {"Pd1": {"Vzz_1e21_V_per_m2": -2.38, "asymmetry": 0.0, "isotope": "105Pd", "quadrupole_coupling_size_MHz": 38.0, "highest_NQR_line_MHz": 11.4}, "Pd2": {"Vzz_1e21_V_per_m2": -2.26, "asymmetry": 0.0, "isotope": "105Pd", "quadrupole_coupling_size_MHz": 36.0, "highest_NQR_line_MHz": 10.8}, "Pd3": {"Vzz_1e21_V_per_m2": -5.85, "asymmetry": 0.25, "isotope": "105Pd", "quadrupole_coupling_size_MHz": 93.3, "highest_NQR_line_MHz": 27.6}, "Pd4": {"Vzz_1e21_V_per_m2": 0.58, "asymmetry": 0.12, "isotope": "105Pd", "quadrupole_coupling_size_MHz": 9.33, "highest_NQR_line_MHz": 2.79}, "Pd5": {"Vzz_1e21_V_per_m2": -4.35, "asymmetry": 0.77, "isotope": "105Pd", "quadrupole_coupling_size_MHz": 69.4, "highest_NQR_line_MHz": 19.1}, "Sn": {"Vzz_1e21_V_per_m2": -3.63, "asymmetry": 0.0}, "Sb": {"Vzz_1e21_V_per_m2": -4.72, "asymmetry": 0.0, "Vzz_axis": "along c", "isotope": "121Sb", "quadrupole_coupling_size_MHz": 62.0, "highest_NQR_line_MHz": 18.6}}}, "ground_state": {"method": "r²SCAN", "program": "our DFT code", "energy_above_hull_meV_per_atom": 22, "magnetic_order": "none"}, "notes_on_the_results": {"notes": ["By Löwdin's projections, Sb's p orbital along the axis of Vzz holds 1.06 electrons, and the two across it 1.02 each on average. These counts move charge from anions to cations, so they compare only between sites with like neighbours, and to about 0.03 electron. In our tests an imbalance of under 0.2 electron followed the gradient poorly.", "The gradient at Pd1, Pd2, Pd3, Pd4 and Pd5 is what is left of large parts that cancel. In our repeats of gradients over 0.3 × 10²¹ V/m² that passed our other checks, our DFT code's and VASP's sizes differed by over a quarter at 3 of 36 sites of Pd and 12 of 55 of Pt.", "At Pd1, Pd2, Pd3, Pd4, Pd5 and Sn, a coarser mesh of k-points may change the gradient by up to a quarter, or by 0.04 × 10²¹ V/m² where it is small."]}, "run_times": {"this_property": ["Our DFT code, r²SCAN single point with electric field gradients (16 atoms, 768 k-points): 35 s on 16 vCPUs (Intel Xeon).", "Our DFT code, r²SCAN single point with electric field gradients (16 atoms, 360 k-points): 53 s on 4 vCPUs (Intel Xeon).", "Our DFT code, r²SCAN single point (16 atoms, 864 k-points): 36 s on 16 vCPUs (Intel Xeon).", "Together these used 22 vCPU-minutes."]}}